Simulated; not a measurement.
{"formula": "HfNb2Pd5Pt4", "space_group": "I4/mmm", "property": "electric field gradients and quadrupole couplings", "method": {"name": "r²SCAN", "program": "our DFT code", "known_error": "These runs use's own PAW data, which differ from the ground state's."}, "notes": ["The gradients are for atoms at rest. Vzz is the tensor's principal value of largest size. A coupling is the size of eQVzz/h, for the isotope's tabulated quadrupole moment Q (Stone, IAEA, INDC(NDS)-0833, 2021). A site's number counts its element's sites in the structure's order.", "Spin–orbit coupling is left out, which can move the gradients at and beside Hf and Pt. In our tests it moved some heavy elements' by next to nothing, and Bi's in Bi₂Se₃ by over half.", "We haven't compared a gradient at Pt with measurement, so the known error doesn't cover it."], "caution": "Some of these results are doubtful; see the notes after them.", "values": {"sites": {"Hf": {"Vzz_1e21_V_per_m2": -11.3, "asymmetry": 0.0, "isotope": "177Hf", "quadrupole_coupling_size_MHz": 922, "highest_NQR_line_MHz": 198}, "Nb": {"Vzz_1e21_V_per_m2": -3.76, "asymmetry": 0.0, "isotope": "93Nb", "quadrupole_coupling_size_MHz": 29.1, "highest_NQR_line_MHz": 4.85}, "Pd1": {"Vzz_1e21_V_per_m2": -12.9, "asymmetry": 0.0, "isotope": "105Pd", "quadrupole_coupling_size_MHz": 206, "highest_NQR_line_MHz": 61.7}, "Pd2": {"Vzz_1e21_V_per_m2": 2.56, "asymmetry": 0.0, "isotope": "105Pd", "quadrupole_coupling_size_MHz": 40.9, "highest_NQR_line_MHz": 12.3}, "Pd3": {"Vzz_1e21_V_per_m2": -11.8, "asymmetry": 0.0, "isotope": "105Pd", "quadrupole_coupling_size_MHz": 189, "highest_NQR_line_MHz": 56.7}, "Pt": {"Vzz_1e21_V_per_m2": 4.21, "asymmetry": 0.02, "Vzz_axis": "along c"}}}, "structure": {"cell": {"a": 3.947, "c": 24.061}, "sites": [["Hf", "2a", 0, 0, 0], ["Nb", "4e", 0, 0, 0.3336], ["Pd", "2b", 0, 0, 0.5], ["Pd", "4d", 0, 0.5, 0.25], ["Pd", "4e", 0, 0, 0.1685], ["Pt", "8g", 0, 0.5, 0.0861]], "relaxed_in": "r²SCAN", "starting_structure": "a calculated one, made by putting other elements into a structure from the Materials Project or the Crystallography Open Database and relaxing it with the learned potential PET-OMat"}, "ground_state": {"method": "r²SCAN", "program": "our DFT code", "energy_above_hull_meV_per_atom": 27, "magnetic_order": "none"}, "notes_on_the_results": {"notes": ["At Pt, a coarser mesh of k-points changes the gradient by 7%.", "By Löwdin's projections in our DFT code, Pt's d orbitals hold 8.92 electrons, and dxy + dx²−y² − (dxz + dyz)/2 − dz² is −0.02, with z along the axis of Vzz. These counts move charge from anions to cations, so they compare only between sites with like neighbours, and to about 0.03 electron. A positive imbalance makes Vzz more positive, but uneven p orbitals, which aren't counted, often outweigh it.", "The gradient at Pd1, Pd2, Pd3 and Pt is what is left of large parts that cancel. In our repeats of gradients over 0.3 × 10²¹ V/m² that passed our other checks, our DFT code's and VASP's sizes differed by over a quarter at 3 of 36 sites of Pd.", "At Hf, Nb, Pd1, Pd2 and Pd3, a coarser mesh of k-points may change the gradient by up to a quarter, or by 0.04 × 10²¹ V/m² where it is small."]}, "run_times": {"this_property": ["Our DFT code, r²SCAN single point with electric field gradients (12 atoms, 1,024 k-points): 1.9 min on 4 vCPUs (Intel Xeon).", "Our DFT code, r²SCAN single point with electric field gradients on a coarser k-mesh as a check (12 atoms, 484 k-points): 69 s on 4 vCPUs (Intel Xeon).", "Our DFT code, r²SCAN single point (12 atoms, 484 k-points): 47 s on 4 vCPUs (AMD EPYC).", "Together these used 15 vCPU-minutes."]}}